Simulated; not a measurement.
{"formula": "ZnFeGeO4", "space_group": "P4_122", "property": "relaxed structure and formation energy", "method": {"name": "r²SCAN+U (U = 2.5 eV on Fe)", "program": "dft", "known_error": "On oxides and halides with a U in our tests, it missed measured formation enthalpies by 0.03 eV per atom and volumes by 1% on average. Its competing phases and elements may have used any of our builds. Put on one zero, their energies agreed within 0.13 meV per atom in nine of ten, but about one magnetic run in fifty ended in another state."}, "notes": ["A learned potential took the relaxation's first steps, and DFT finished it. No distortion of lower symmetry was looked for, except any that an order of spins or orbitals brings, so the crystal may be unstable against one.", "The hull is built from a list of measured and predicted phases of these elements, in the same method. Most of those were relaxed by a learned potential and then loosely by DFT, which in a few left the potential's cell as it was.", "The energies of the metals with a U, and of O₂, F₂ and Cl₂, each have a shift that is fitted to measured formation enthalpies.", "A label such as O1 counts that element's sites, in the structure's order.", "The formation energy is relative to hcp Zn, Fe's fitted energy, diamond Ge and O₂'s fitted energy.", "Our list of phases has no other structure of this formula, so none was compared.", "Its gap is called direct or indirect in the zone of the magnetic cell, which is twice as large as the crystal's primitive cell and folds its bands.", "In our tests on oxides, the gap in r²SCAN with a U missed measured ones by 0.5 eV on average, and was about as often too wide as too narrow.", "r²SCAN+U can choose the wrong magnetic order, or give one to a crystal that really has none."], "caution": "Some of these results are doubtful; see the notes after them.", "values": {"formation_energy_eV_per_atom": -1.772, "energy_above_hull_meV_per_atom": 6, "band_gap_eV": 1.16, "gap_is_direct": true, "least_direct_gap_eV": 1.16, "density_g_per_cm3": 5.8, "volume_Å3_per_atom": 10.55, "magnetic_order": "antiferromagnetic", "kind_of_order_is_decided_in_this_method": true, "net_moment_μB_per_formula_unit": 0.0, "dimensions_of_bonding": 3, "is_polar": false, "nearest_neighbours_Å": {"Ge–O": 1.88, "Zn–O": 1.98, "Fe–O": 2.1}, "neighbours": {"Zn": "4 O (2 at 1.98 and 2 at 1.99 Å) [ZnO₄ tetrahedron, angles 104 to 114°]", "Fe": "6 O (4 at 2.10 and 2 at 2.17 Å) [FeO₆ octahedron, angles 78 to 105°]", "Ge": "6 O (2 at 1.88, 2 at 1.91 and 2 at 1.95 Å) [GeO₆ octahedron, angles 80 to 94°]", "O1": "1 Ge at 1.88 Å, 1 Zn at 1.98 Å and 2 Fe at 2.10 Å", "O2": "2 Ge at 1.91 and 1.95 Å, 1 Zn at 1.99 Å and 1 Fe at 2.17 Å"}, "shortest_distances_of_other_pairs_Å": {"Fe–Fe": 2.92, "Ge–Ge": 2.96, "Fe–Ge": 2.96, "Zn–Ge": 3.4, "Zn–Fe": 3.42, "Zn–Zn": 3.61}, "lowest_mixture_of_other_formulas": [{"formula": "Fe2GeO4", "space_group": "Fd-3m", "share_of_atoms": 0.5, "formation_energy_eV_per_atom": -1.718, "structure_is_from": "the Materials Project"}, {"formula": "Zn2GeO4", "space_group": "P4_122", "share_of_atoms": 0.5, "formation_energy_eV_per_atom": -1.838, "structure_is_from": "Alexandria"}], "energy_above_that_mixture_meV_per_atom": 6}, "structure": {"cell": {"a": 6.018, "c": 8.158}, "sites": [["Zn", "4c", 0.2525, 0.2525, 0.375], ["Fe", "4a", 0, 0.2458, 0], ["Ge", "4b", 0.5, 0.2487, 0], ["O", "8d", 0.0327, 0.2754, 0.7446], ["O", "8d", 0.2737, 0.4793, 0.9826]], "relaxed_in": "r²SCAN+U (U = 2.5 eV on Fe)", "before_relaxation": {"source": "a calculated one from the Open Quantum Materials Database", "space_group": "P4_122", "cell": {"a": 6.011, "c": 8.238}, "sites": [["Zn", "4c", 0.2517, 0.2517, 0.375], ["Fe", "4a", 0, 0.2479, 0], ["Ge", "4b", 0.5, 0.2475, 0], ["O", "8d", 0.0313, 0.2725, 0.7466], ["O", "8d", 0.272, 0.4805, 0.9826]]}}, "notes_on_the_results": {"notes": ["Through its 4 O, Zn shares corners with 6 Fe and 6 Ge. Through its 6 O, Fe shares edges with 2 Fe and 4 Ge, and corners with 6 Zn. Through its 6 O, Ge shares edges with 4 Fe and 2 Ge, and corners with 6 Zn.", "The Zn₂GeO₄ in the mixture lies 8 meV per atom below a measured form, which is in space group R-3 (COD 9014631).", "Occupations of the d shells' natural orbitals, out of 1 for each spin, with U = 2.5 eV on Fe: Fe, majority 1.00 × 2, 0.99 × 3 and minority 0.98, 0.13, 0.10, 0.03 × 2.", "The electrons with a U may settle in several states, and this is the lowest that a search found in this cell."]}, "run_times": {"relaxation_and_ground_state": ["The learned potential PET-OMat, first guess at the structure, which DFT may not use (28 atoms): 12 s on 4 vCPUs (AMD EPYC).", "r²SCAN+U single point, 5 runs (28 atoms): from 22 s (64 k-points, light settings) to 77 s (36 k-points, spin-polarised) on 4 vCPUs (AMD EPYC), summing to 3.4 min.", "r²SCAN+U single point, 14 runs (spin-polarised): from 16 s (56 atoms, 3×3×3 k-mesh, light settings) to 47 s (28 atoms, 256 k-points) on 16 vCPUs (AMD EPYC), summing to 7.0 min.", "r²SCAN+U search for the lowest filling of the orbitals, 2 runs (spin-polarised, light settings): 37 s (56 atoms, 4 k-points) and 4.4 min (28 atoms, 8 k-points) on 4 vCPUs (AMD EPYC).", "r²SCAN+U relaxation, 2 runs (spin-polarised): 34 s (28 atoms, 64 k-points, 7 steps) and 59 s (56 atoms, 3×3×3 k-mesh, 4 steps) on 16 vCPUs (AMD EPYC).", "r²SCAN+U single point with band energies, 2 runs (56 atoms, 72 k-points, spin-polarised): 48 s (bands at 5 k-points) and 1.8 min (bands at 52 k-points) on 16 vCPUs (AMD EPYC).", "Together these used 3.5 vCPU-hours."]}}